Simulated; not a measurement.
{"formula": "Rb2SeBr4", "space_group": "I4/mmm", "property": "effective masses", "method": {"name": "r²SCAN+rVV10 without spin–orbit coupling or phonons, as the bare bands' conductivity masses, averaged over each edge's carriers at 300 K", "program": "The DFT code and BoltzTraP2 26.3.1", "known_error": "We have no test on bands as narrow as its holes', whose masses depend strongly on the functional, and whose real carriers often hop as small polarons, while in our tests the electrons' masses of 12 semiconductors were 8% off HSE06's."}, "notes": ["A carrier's mass is the harmonic mean over directions.", "The distance to the next band is the least at one k-point, among the states within 0.1 eV of the edge.", "Values are capped at 50 mₑ. A heavier mass is only rough, and the interpolation's noise can make it far too light.", "Coordinates of k are in the reciprocal axes of the conventional cell.", "The remaining notes are on the crystal's structure and ground state.", "The gap of a halide in r²SCAN+rVV10 is typically 25 to 35% too narrow, by our tests."], "structure": {"cell": {"a": 7.575, "c": 8.922}, "sites": [["Rb", "4d", 0, 0.5, 0.25], ["Se", "2a", 0, 0, 0], ["Br", "8h", 0.2443, 0.2443, 0]], "relaxed_in": "r²SCAN+rVV10", "starting_structure": "a calculated one from the Alexandria database"}, "values": {"electron_mass_mₑ": 0.68, "electron_masses_by_direction_mₑ": {"in the ab plane": 0.46, "along c": 29}, "electron_density_of_states_mass_mₑ": 3.1, "effective_density_of_conduction_states_at_300_K_per_cm3": 1.4e+20, "conduction_bottom_at": "near k = (0.51, 0, 0)", "distance_to_the_next_conduction_band_eV": 0.79, "hole_mass_mₑ": 7.7, "hole_masses_by_direction_mₑ": {"in the ab plane": 5.2, "along c": "over 50"}, "hole_density_of_states_mass_mₑ": 11, "effective_density_of_valence_states_at_300_K_per_cm3": 8.9e+20, "valence_top_at": "zone-boundary point k = (0.5, 0.5, 0.5)", "distance_to_the_next_valence_band_eV": 0.8}, "ground_state": {"method": "r²SCAN+rVV10", "program": "dft", "energy_above_hull_meV_per_atom": 39, "magnetic_order": "none"}, "notes_on_the_results": {"notes": ["Holes, whose edge lies at the zone-boundary point k = (0.5, 0.5, 0.5): 5.21 mₑ in the ab plane and 250 along c, with a harmonic mean of 7.74. Their density-of-states mass, with all bands and valleys, is 10.8 mₑ. At the edge's own wavevector, the next band lies 0.81 eV lower. Among the states within 0.1 eV of the edge, that vertical distance falls to about 0.80 eV."]}, "run_times": {"this_property": ["r²SCAN+rVV10 single point with band energies (7 atoms, 45 k-points, bands at 27 k-points): 6 s on 4 vCPUs (Intel Xeon).", "r²SCAN+rVV10 single point with band energies, 5 runs (7 atoms, 45 k-points): from 4 s (bands at 252 k-points) to 20 s (bands at 320 k-points) on 16 vCPUs, summing to 66 s.", "BoltzTraP2, band interpolation and Boltzmann transport (7 atoms, 3 bands, 655 irreducible k-points): 11 s on 4 vCPUs (Intel Xeon).", "Together these used 19 vCPU-minutes."]}}